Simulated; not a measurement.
{"material": "amorphous SiO₂/largely crystalline HfO₂ with an oxide layer of In, at 10.9×10¹⁴ cations/cm²", "family": "thinner and thicker dipole layers between amorphous silica and largely crystalline hafnia", "design": {"dopant": "In", "codopant": null, "share": 50, "cations": 12}, "added_cations_1e14_per_cm2": {"In": 10.88}, "method": "Learned potentials made this structure. NEP89 quenched the two films, and PET-MAD relaxed them, and then, with every mass set to 25 u, melted the middle of the stack at 5000 K, held it at 3200 K for 4.5 ps, cooled it to 1400 K in 9 ps and then to 100 K, and relaxed it. r²SCAN at 500 eV (PAW, Γ point, dipole correction) then relaxed it for up to 12 steps, towards 0.12 eV/Å. Atoms tagged 0 stayed where the potentials put them, and those tagged 2 moved as one body. The undoped stacks' and crystalline oxides' values were calculated beforehand in the DFT code, with the same PAW files. A threshold shift is the vacuum step of a blank, which is the same stack with a layer of HfO₂, less this stack's. The blank's layer has as many cations as this one. What HSE06 adds to the blank is taken from a blank with eight. No cell was tested for whether bonds still join the silica to the hafnia.", "check_against_measurements": "At this dose the method failed its check. With La, Al and Y, mean shifts from the blank were 0.37 V off, where predicting no shift gives 0.29, though the three came out in the measured order. From the stack with no layer, which wasn't the check's zero, they were 0.20 V off. The measured values were interpolated or scaled from other doses, and the other elements and quantities are unchecked at this one. No measured shift was compared for In.", "limits": "There is no silicon channel, gate metal or fixed charge, and the layer was put at the interface by hand. The potentials have no explicit long-range electrostatics. PET-MAD's energies favour large dipoles more than r²SCAN's do, so it probably exaggerates differences between layers. The slab's free faces can set its gap. The melt's height is fixed by an assumed volume for each oxide, which the added thickness mostly repeats.", "note": "This is one small glass. Its step scatters from glass to glass by 0.6 to 1.2 V, depending on the layer, so only the mean of many is a prediction. A state's shares are as the DFT code divides it among the atoms, and another division would give other shares.", "zero_of_the_shifts": "The blank only adds HfO₂ to HfO₂, which should shift nothing, yet its vacuum step lies 0.41 ± 0.05 V from that of the stack with no layer, for an unknown cause. So the zero of these shifts is unsure by about that much, and those from the blank were mostly more negative than the measured ones. This layer's mean shift is negative from the blank and positive from the stack with no layer, so the calculation doesn't show which way it moves a threshold.", "threshold_shift_of_all_cells_V": {"mean": -0.212, "standard_error": 0.07, "cells": 126, "mean_from_the_stack_with_no_layer": 0.197}, "r2SCAN": {"vacuum_step_hafnia_less_silica_eV": -1.124, "slab_gap_eV": 2.279, "highest_filled_state_shares": {"Si": 0.0, "O": 0.95, "Hf": 0.04, "In": 0.0}, "lowest_empty_state_shares": {"Si": 0.05, "O": 0.51, "Hf": 0.01, "In": 0.43}, "threshold_shift_V": -0.139, "largest_force_left_eV_per_angstrom": 0.114, "dopants": {"In": {"effective_coordination_number": 4.72, "oxygen_bond_angstrom": 2.136, "share_of_its_oxygens_on_Si": 0.48, "share_of_its_oxygens_on_Hf": 0.65}}, "Si_O_Si_bridges": 37, "oxygens_on_one_Si": 22, "O_O_bonds": 0}, "structure_from_the_learned_potentials": {"cell_angstrom": [10.5, 10.5, 30.0], "elements": "Si Si O O Si O Si O Si Si O O O O O O Si O O Si O O Si O O O O O Si O O O O Si O O Si Si O O Si O Si Si O O Si Si O O O O O O Si O O O O O O O Si O O Si O Si Si O O Si O O O Hf Hf O Hf Hf O Hf Hf O O O O O O Hf O O O O O O O O O Hf Hf O O O Hf Hf O O O Hf O O O O Hf O Hf O O Hf Hf O Hf Hf Hf Hf O O O O O Hf O Hf O O O O O Hf O O O Hf O O O O O In In O In O O In In O In In In O In O O O O O O In O In In O", "tags": "101011110001111000100001101100000001100111100011101010011100011000010001112212221112122122111221222121121112122221211122121121211122221121211122111111111111111111111111111111", "positions_angstrom": [[0.601, 4.259, 11.867], [3.743, 7.962, 6.087], [0.986, 9.597, 12.005], [6.683, 7.696, 7.982], [9.159, 6.538, 11.863], [1.205, 7.79, 9.44], [5.215, 2.026, 14.281], [2.706, 5.632, 9.144], [7.82, 4.75, 7.14], [2.595, 2.684, 7.416], [5.491, 1.182, 6.253], [3.233, 7.196, 11.868], [0.173, 3.911, 15.493], [8.21, 9.534, 14.584], [5.965, 9.859, 10.406], [7.615, 5.301, 8.658], [2.109, 6.927, 8.396], [10.08, 1.79, 8.253], [6.164, 6.763, 10.401], [6.416, 6.373, 8.866], [4.412, 10.348, 8.215], [3.906, 3.559, 7.736], [4.159, 0.345, 6.679], [9.004, 0.396, 12.169], [0.399, 8.905, 14.651], [9.396, 4.462, 6.976], [2.541, 6.556, 14.189], [4.291, 1.275, 10.622], [6.806, 7.455, 6.37], [1.114, 6.364, 7.264], [6.284, 1.548, 8.75], [2.072, 2.208, 8.852], [2.573, 7.153, 5.235], [4.028, 4.717, 8.856], [5.128, 5.672, 8.204], [0.429, 3.7, 10.335], [10.103, 8.161, 9.479], [6.64, 1.864, 7.184], [7.368, 5.939, 6.114], [5.576, 8.855, 12.957], [10.197, 2.665, 14.46], [0.093, 5.787, 12.076], [10.32, 10.438, 11.329], [9.496, 8.738, 6.442], [3.752, 9.564, 5.787], [1.523, 3.654, 6.743], [4.822, 9.421, 14.353], [0.581, 2.254, 9.493], [4.542, 4.194, 10.264], [0.493, 5.216, 5.047], [7.991, 5.518, 12.178], [6.892, 3.44, 6.907], [10.336, 3.299, 12.939], [9.544, 8.254, 8.003], [1.056, 6.641, 5.672], [9.232, 7.106, 10.354], [9.789, 9.62, 10.045], [0.524, 1.264, 10.742], [3.296, 7.754, 7.651], [2.926, 1.389, 6.526], [8.011, 1.134, 6.787], [5.476, 2.627, 15.728], [3.171, 5.826, 12.845], [10.473, 7.84, 5.49], [5.292, 7.533, 5.754], [9.605, 1.288, 6.759], [10.063, 10.273, 6.377], [5.208, 0.561, 9.515], [0.107, 3.94, 6.039], [7.954, 8.522, 5.9], [10.096, 2.412, 5.65], [9.364, 8.376, 14.415], [0.498, 3.952, 19.127], [8.071, 4.174, 20.099], [1.955, 3.983, 23.136], [8.674, 0.482, 24.518], [10.24, 0.455, 20.777], [4.673, 7.488, 22.943], [3.428, 0.484, 24.528], [6.089, 2.234, 23.417], [3.519, 9.335, 20.302], [1.45, 10.464, 15.873], [5.447, 4.415, 16.671], [9.925, 3.986, 22.932], [3.196, 7.144, 18.721], [9.924, 0.485, 22.936], [4.724, 2.238, 24.894], [7.514, 9.255, 17.268], [4.674, 0.488, 22.94], [0.841, 5.734, 23.418], [0.354, 5.666, 21.161], [3.126, 4.162, 19.011], [8.828, 1.854, 20.394], [9.923, 7.485, 22.933], [1.954, 7.486, 23.138], [5.113, 6.36, 17.088], [9.972, 2.237, 24.892], [7.532, 9.235, 24.942], [7.531, 5.73, 24.947], [8.373, 0.456, 16.336], [6.089, 9.234, 23.42], [0.673, 2.26, 21.337], [3.522, 4.699, 16.073], [2.281, 2.234, 24.953], [9.923, 7.667, 20.841], [7.115, 2.351, 19.441], [8.082, 5.938, 17.632], [2.282, 9.235, 24.952], [3.406, 1.93, 20.432], [3.426, 7.484, 24.529], [7.203, 0.484, 23.126], [4.674, 3.992, 22.942], [1.954, 0.484, 23.139], [0.724, 9.232, 21.373], [0.841, 2.234, 23.421], [5.888, 2.322, 21.236], [1.768, 5.689, 19.438], [5.894, 7.534, 19.237], [9.973, 9.23, 24.892], [8.678, 7.481, 24.519], [9.888, 3.768, 20.793], [7.53, 2.232, 24.941], [4.687, 0.468, 20.845], [4.475, 7.475, 20.69], [0.84, 9.234, 23.421], [3.169, 6.86, 16.71], [7.204, 3.984, 23.127], [5.852, 9.177, 21.33], [8.237, 6.883, 20.392], [6.001, 3.95, 18.587], [7.2, 7.482, 23.134], [3.426, 3.984, 24.528], [9.972, 5.732, 24.889], [8.677, 3.982, 24.517], [8.934, 9.467, 20.247], [2.318, 1.582, 16.899], [4.723, 5.735, 24.904], [1.046, 0.452, 19.234], [2.28, 5.735, 24.948], [7.0, 5.763, 19.414], [10.224, 0.064, 16.72], [1.383, 5.968, 17.221], [4.725, 9.237, 24.898], [6.086, 5.732, 23.425], [3.664, 2.318, 13.817], [6.068, 2.71, 13.046], [0.606, 7.486, 19.266], [6.698, 5.263, 15.312], [4.574, 5.075, 12.966], [1.952, 9.06, 18.972], [4.143, 2.968, 11.765], [5.718, 5.667, 21.106], [7.095, 9.228, 19.376], [0.991, 1.64, 14.601], [3.098, 5.957, 20.976], [6.594, 4.762, 13.352], [7.277, 10.066, 12.618], [9.004, 7.156, 15.428], [6.919, 7.391, 16.368], [4.935, 8.166, 11.055], [2.361, 3.13, 15.467], [6.04, 0.556, 19.36], [4.281, 3.967, 20.802], [5.158, 8.399, 15.529], [5.633, 0.412, 14.321], [9.142, 7.855, 12.863], [7.844, 1.742, 17.69], [8.838, 1.936, 14.893], [2.221, 4.511, 12.285], [2.016, 2.331, 18.919], [2.327, 8.884, 16.855], [1.911, 8.367, 13.228], [9.914, 5.617, 16.639], [3.216, 9.691, 14.264]]}, "structure_after_r2SCAN": {"cell_angstrom": [10.5, 10.5, 30.0], "elements": "Si Si O O Si O Si O Si Si O O O O O O Si O O Si O O Si O O O O O Si O O O O Si O O Si Si O O Si O Si Si O O Si Si O O O O O O Si O O O O O O O Si O O Si O Si Si O O Si O O O Hf Hf O Hf Hf O Hf Hf O O O O O O Hf O O O O O O O O O Hf Hf O O O Hf Hf O O O Hf O O O O Hf O Hf O O Hf Hf O Hf Hf Hf Hf O O O O O Hf O Hf O O O O O Hf O O O Hf O O O O O In In O In O O In In O In In In O In O O O O O O In O In In O", "tags": "101011110001111000100001101100000001100111100011101010011100011000010001112212221112122122111221222121121112122221211122121121211122221121211122111111111111111111111111111111", "positions_angstrom": [[0.655, 4.21, 11.818], [3.743, 7.962, 6.087], [1.061, 9.589, 11.909], [6.683, 7.696, 7.982], [9.197, 6.387, 11.723], [1.239, 7.824, 9.428], [5.294, 1.817, 14.135], [2.708, 5.631, 9.137], [7.82, 4.75, 7.14], [2.595, 2.684, 7.416], [5.491, 1.182, 6.253], [3.265, 7.053, 11.727], [0.291, 3.697, 15.335], [8.245, 9.35, 14.403], [5.999, 9.834, 10.384], [7.615, 5.301, 8.658], [2.109, 6.927, 8.396], [10.08, 1.79, 8.253], [6.212, 6.746, 10.406], [6.416, 6.373, 8.866], [4.412, 10.348, 8.215], [3.906, 3.559, 7.736], [4.159, 0.345, 6.679], [9.028, 0.341, 12.152], [0.428, 8.693, 14.426], [9.396, 4.462, 6.976], [2.696, 6.472, 14.086], [4.267, 1.198, 10.58], [6.806, 7.455, 6.37], [1.114, 6.364, 7.264], [6.284, 1.548, 8.75], [2.072, 2.208, 8.852], [2.573, 7.153, 5.235], [4.028, 4.717, 8.856], [5.128, 5.672, 8.204], [0.452, 3.703, 10.278], [10.122, 8.108, 9.46], [6.64, 1.864, 7.184], [7.368, 5.939, 6.114], [5.647, 8.632, 12.845], [10.272, 2.48, 14.291], [0.17, 5.745, 12.066], [10.334, 10.395, 11.301], [9.496, 8.738, 6.442], [3.752, 9.564, 5.787], [1.523, 3.654, 6.743], [4.844, 9.223, 14.189], [0.581, 2.244, 9.479], [4.536, 4.158, 10.246], [0.493, 5.216, 5.047], [8.089, 5.294, 11.984], [6.892, 3.44, 6.907], [10.37, 3.213, 12.818], [9.544, 8.254, 8.003], [1.056, 6.641, 5.672], [9.33, 6.924, 10.213], [9.731, 9.513, 10.095], [0.497, 1.229, 10.693], [3.296, 7.754, 7.651], [2.926, 1.389, 6.526], [8.011, 1.134, 6.787], [5.621, 2.354, 15.588], [3.283, 5.709, 12.745], [10.473, 7.84, 5.49], [5.292, 7.533, 5.754], [9.605, 1.288, 6.759], [10.063, 10.273, 6.377], [5.228, 0.534, 9.496], [0.107, 3.94, 6.039], [7.954, 8.522, 5.9], [10.096, 2.412, 5.65], [9.39, 8.196, 14.208], [0.736, 3.728, 18.782], [8.349, 3.957, 19.804], [2.226, 3.736, 22.798], [8.946, 0.235, 24.18], [10.49, 0.217, 20.456], [4.944, 7.241, 22.605], [3.699, 0.237, 24.19], [6.36, 1.987, 23.079], [3.757, 9.107, 19.998], [1.584, 10.284, 15.622], [5.54, 4.153, 16.488], [10.197, 3.739, 22.594], [3.4, 6.963, 18.411], [10.196, 0.238, 22.598], [4.995, 1.99, 24.556], [7.66, 9.026, 17.009], [4.945, 0.241, 22.602], [1.113, 5.487, 23.08], [0.622, 5.435, 20.815], [3.382, 3.927, 18.611], [9.087, 1.639, 20.133], [10.194, 7.238, 22.595], [2.225, 7.239, 22.8], [5.285, 6.121, 16.823], [10.243, 1.99, 24.554], [7.803, 8.988, 24.604], [7.802, 5.483, 24.609], [8.51, 0.254, 16.113], [6.36, 8.987, 23.082], [0.965, 2.023, 20.983], [3.69, 4.506, 15.744], [2.552, 1.988, 24.615], [10.178, 7.426, 20.512], [7.364, 2.131, 19.196], [8.3, 5.743, 17.395], [2.554, 8.988, 24.614], [3.682, 1.716, 20.104], [3.698, 7.237, 24.192], [7.475, 0.237, 22.788], [4.945, 3.745, 22.604], [2.225, 0.237, 22.802], [0.995, 8.982, 21.021], [1.112, 1.987, 23.083], [6.144, 2.069, 20.94], [2.01, 5.457, 19.076], [6.111, 7.278, 18.913], [10.244, 8.984, 24.554], [8.949, 7.234, 24.181], [10.162, 3.528, 20.473], [7.802, 1.985, 24.603], [4.93, 0.226, 20.517], [4.701, 7.242, 20.354], [1.111, 8.986, 23.083], [3.395, 6.709, 16.348], [7.475, 3.737, 22.789], [6.112, 8.934, 20.995], [8.444, 6.724, 20.12], [6.191, 3.733, 18.397], [7.472, 7.235, 22.796], [3.698, 3.737, 24.191], [10.244, 5.485, 24.551], [8.948, 3.735, 24.179], [9.21, 9.242, 19.908], [2.492, 1.368, 16.615], [4.995, 5.488, 24.566], [1.285, 0.219, 18.912], [2.552, 5.488, 24.611], [7.259, 5.533, 19.163], [10.356, -0.137, 16.472], [1.609, 5.757, 16.886], [4.997, 8.99, 24.56], [6.358, 5.485, 23.087], [3.744, 2.143, 13.705], [6.126, 2.507, 12.889], [0.797, 7.227, 18.899], [6.834, 4.968, 15.143], [4.678, 4.955, 12.854], [2.161, 8.82, 18.677], [4.146, 2.877, 11.711], [5.974, 5.444, 20.825], [7.336, 8.969, 19.121], [1.058, 1.456, 14.36], [3.36, 5.683, 20.614], [6.706, 4.539, 13.181], [7.308, 9.923, 12.472], [9.076, 6.934, 15.173], [7.045, 7.156, 16.179], [4.916, 8.13, 10.953], [2.417, 2.986, 15.28], [6.301, 0.322, 19.063], [4.552, 3.743, 20.442], [5.114, 8.171, 15.367], [5.675, 0.197, 14.145], [9.08, 7.74, 12.65], [8.066, 1.57, 17.444], [8.907, 1.763, 14.707], [2.278, 4.41, 12.251], [2.248, 2.096, 18.641], [2.459, 8.699, 16.555], [1.921, 8.207, 13.021], [10.117, 5.466, 16.407], [3.256, 9.542, 14.025]]}, "run_times": ["melt and quench of 2 cells with the learned potential PET-MAD, 64 runs (174 atoms): 3,226 to 5,689 s each on 4 vCPUs (AMD EPYC, Intel Xeon).", "r²SCAN relaxation, 127 runs (174 atoms): 132 to 1,174 s each on 16 vCPUs (AMD EPYC, Intel Xeon).", "HSE06 single point, 4 runs (174 atoms): 539 to 1,012 s each on 16 vCPUs (AMD EPYC, Intel Xeon)."]}